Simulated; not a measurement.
{"formula": "Sc4Ru3Ir", "space_group": "I4/mmm", "property": "relaxed structure and formation energy", "method": {"name": "r²SCAN", "program": "dft", "known_error": "On alloys and other crystals with few anions or none in our tests, it missed measured formation enthalpies by 0.05 eV per atom and volumes by 1.5% on average. Its competing phases and elements may have used any of our builds. Put on one zero, their energies agreed within 0.13 meV per atom in nine of ten, but about one magnetic run in fifty ended in another state."}, "notes": ["A learned potential took the relaxation's first steps, and DFT finished it. No distortion of lower symmetry was looked for, except any that an order of spins or orbitals brings, so the crystal may be unstable against one.", "The values with spin–orbit coupling rest on a further run, with no atom moved. All the others leave it out.", "The hull is built from a list of measured and predicted phases of these elements, in the same method. Most of those were relaxed by a learned potential and then loosely by DFT, which in a few left the potential's cell as it was.", "In our tests the cohesive energies of 22 transition metals missed by 0.4 eV per atom on average, and a compound carries its elements' errors in proportion.", "The states at the Fermi level are averaged over about 0.1 eV.", "A label such as Ru1 counts that element's sites, in the structure's order.", "The formation energy is relative to hcp Sc (ferromagnetic in r²SCAN, unlike the real metal; the moments lower that metal by about 40 meV per Sc atom), hcp Ru and fcc Ir.", "Our list of phases has no other structure of this formula, so none was compared."], "values": {"formation_energy_eV_per_atom": -0.728, "energy_above_hull_meV_per_atom": 0, "cohesive_energy_eV_per_atom": 5.99, "band_gap_eV": 0.0, "states_at_fermi_level_per_eV_per_atom": 0.57, "unenhanced_sommerfeld_coefficient_mJ_per_K2_per_mol_of_atoms": 1.35, "density_g_per_cm3": 8.59, "volume_Å3_per_atom": 16.32, "magnetic_order": "none", "formation_energy_with_spin_orbit_eV_per_atom": -0.721, "band_gap_with_spin_orbit_eV": 0.0, "states_at_fermi_level_with_spin_orbit_per_eV_per_atom": 0.57, "dimensions_of_bonding": 3, "is_polar": false, "nearest_neighbours_Å": {"Sc–Ru": 2.76, "Sc–Ir": 2.78}, "neighbours": {"Sc": "6 Ru (4 at 2.76 and 2 at 2.78 Å), 2 Ir at 2.78 Å and 6 Sc (1 at 3.17, 4 at 3.19 and 1 at 3.23 Å)", "Ru1": "8 Sc at 2.78 Å, 4 Ir at 3.19 Å and 2 Ru at 3.20 Å", "Ru2": "8 Sc at 2.76 Å, 5 Ru (4 at 3.19 and 1 at 3.20 Å) and 1 Ir at 3.20 Å", "Ir": "8 Sc at 2.78 Å and 6 Ru (4 at 3.19 and 2 at 3.20 Å)"}, "lowest_mixture_of_other_formulas": [{"formula": "Sc3Ru2Ir", "space_group": "P-3m1", "share_of_atoms": 0.5, "formation_energy_eV_per_atom": -0.784, "structure_is_by_analogy": true}, {"formula": "Sc6Ru5Ir", "space_group": "Immm", "share_of_atoms": 0.5, "formation_energy_eV_per_atom": -0.672, "structure_is_from": "Alexandria"}], "energy_above_that_mixture_meV_per_atom": 0}, "structure": {"cell": {"a": 4.517, "c": 12.799}, "sites": [["Sc", "8g", 0, 0.5, 0.126], ["Ru", "2a", 0, 0, 0], ["Ru", "4e", 0, 0, 0.2497], ["Ir", "2b", 0, 0, 0.5]], "relaxed_in": "r²SCAN", "before_relaxation": {"source": "a calculated one from the Alexandria database", "space_group": "I4/mmm", "cell": {"a": 4.544, "c": 12.849}, "sites": [["Sc", "8g", 0, 0.5, 0.1257], ["Ru", "2a", 0, 0, 0], ["Ru", "4e", 0, 0, 0.2494], ["Ir", "2b", 0, 0, 0.5]]}}, "notes_on_the_results": {"notes": ["The relaxed crystal is itself among the listed phases, one from Alexandria.", "No lower state came from starting with parallel or opposed spins."]}, "run_times": {"relaxation_and_ground_state": ["The learned potential PET-MAD, first guess at the structure, which DFT may not use (8 atoms): 10 s on 4 vCPUs (AMD EPYC).", "r²SCAN single point, 11 runs: from 8 s (8 atoms, 243 k-points, light settings) to 28 s (16 atoms, 128 k-points, spin-polarised, light settings) on 4 vCPUs (AMD EPYC), summing to 2.7 min.", "r²SCAN single point (16 atoms, 128 k-points, spin-polarised, light settings): 11 s on 16 vCPUs (AMD EPYC).", "r²SCAN relaxation (8 atoms, 256 k-points, 6 steps): 15 s on 4 vCPUs (AMD EPYC).", "r²SCAN relaxation (8 atoms, 800 k-points, 4 steps): 9 s on 16 vCPUs (AMD EPYC).", "r²SCAN single point with band energies (8 atoms, 400 k-points, bands at 172 k-points): 24 s on 4 vCPUs (AMD EPYC).", "r²SCAN single point with density of states (8 atoms, 147 k-points, 1,176-point k-mesh for the density of states): 16 s on 4 vCPUs (AMD EPYC).", "r²SCAN+SOC single point with density of states (8 atoms, 147 k-points, 1,176-point k-mesh for the density of states): 14 s on 16 vCPUs (AMD EPYC).", "Together these used 24 vCPU-minutes."]}}